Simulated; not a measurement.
{"series": "Ions by the loss of O from MO(OH), in the gas", "what_changes": "the central atom, M", "about": "These values are gathered from the members' own records, and the series may have further members that aren't given here. A pair of members is compared in the methods that have both. The methods disagree on it if two put it in opposite orders, each by more than any stated margin, and it's otherwise too close to tell if one is within that margin. Signs are counted likewise. A percentage is null where the mean size is within the margin. Agreement between methods doesn't show that they're right.", "quantities": [{"quantity": "the threshold at 0 K of dissociative attachment, with the electron on what is lost, in eV", "methods_and_checks": ["A threshold is the least energy that an electron has to bring for the parts at rest, with no barrier or resonance calculated, and a negative one means that the step gives out energy. Single points in PySCF, in a triple-zeta basis with diffuse functions (quadruple zeta for CCSD(T)), on ωB97X-D3(BJ) structures, with a shared spin–orbit shift and, unless the value is vertical, zero-point energy. A member may never have been made. Each ion has the lowest form that any start reached. Other isomers weren't searched for, and may lie lower. Thresholds of attachment aren't checked against measurements."], "members": [{"member": "e⁻ + ScO(OH) → Sc(OH) + O⁻", "note": "In ωB97M-V, Sc(OH) is a mixture of spins (⟨S²⟩ is 0.17, against 0.00 for a pure singlet), and no energy is corrected for that.", "ωB97M-V": 5.07, "PBE0-D3(BJ)": 5.25, "r²SCAN-D4": 5.47, "B2GP-PLYP-D3(BJ)": 5.34, "CCSD(T)": 5.16}, {"member": "e⁻ + YO(OH) → Y(OH) + O⁻", "ωB97M-V": 4.53, "PBE0-D3(BJ)": 4.79, "r²SCAN-D4": 5.15, "B2GP-PLYP-D3(BJ)": 4.71, "CCSD(T)": 4.57}, {"member": "e⁻ + LaO(OH) → La(OH) + O⁻", "ωB97M-V": 5.65, "PBE0-D3(BJ)": 5.7, "r²SCAN-D4": 5.79, "B2GP-PLYP-D3(BJ)": 5.74, "CCSD(T)": 5.74}, {"member": "e⁻ + TiO(OH) → Ti(OH) + O⁻", "note": "ωB97M-V is 0.40 eV from CCSD(T) for this value, so the main value is unsure. The doublet of Ti(OH) lies too close to its quartet to be sure of its spin.", "ωB97M-V": 5.35, "PBE0-D3(BJ)": 5.3, "r²SCAN-D4": 5.56, "B2GP-PLYP-D3(BJ)": 5.69, "CCSD(T)": 5.75}, {"member": "e⁻ + ZrO(OH) → Zr(OH) + O⁻", "note": "In the reference determinant of B2GP-PLYP-D3(BJ), Zr(OH) is a mixture of spins (⟨S²⟩ is 0.98, against 0.75 for a pure doublet), which makes B2GP-PLYP-D3(BJ) less sure.", "ωB97M-V": 6.05, "PBE0-D3(BJ)": 6.36, "r²SCAN-D4": 6.45, "B2GP-PLYP-D3(BJ)": 6.47, "CCSD(T)": 6.26}, {"member": "e⁻ + HfO(OH) → Hf(OH) + O⁻", "ωB97M-V": 5.69, "PBE0-D3(BJ)": 6.03, "r²SCAN-D4": 6.26, "B2GP-PLYP-D3(BJ)": 6.12, "CCSD(T)": 5.9}, {"member": "e⁻ + VO(OH) → V(OH) + O⁻", "note": "ωB97M-V is 0.45 eV from CCSD(T) for this value, so the main value is unsure. CCSD(T) is unsure, since its triples move it by 0.68 eV for this value.", "ωB97M-V": 4.85, "PBE0-D3(BJ)": 4.77, "r²SCAN-D4": 4.93, "B2GP-PLYP-D3(BJ)": 5.28, "CCSD(T)": 5.3}, {"member": "e⁻ + NbO(OH) → Nb(OH) + O⁻", "ωB97M-V": 5.91, "PBE0-D3(BJ)": 5.87, "r²SCAN-D4": 6.03, "B2GP-PLYP-D3(BJ)": 6.33, "CCSD(T)": 6.24}, {"member": "e⁻ + TaO(OH) → Ta(OH) + O⁻", "note": "In ωB97M-V, TaO(OH) is a mixture of spins (⟨S²⟩ is 0.28, against 0.00 for a pure singlet), and no energy is corrected for that. In the reference determinant of CCSD(T), Ta(OH) is a mixture of spins (⟨S²⟩ is 2.20, against 2.00 for a pure triplet), which makes CCSD(T) and B2GP-PLYP-D3(BJ) less sure.", "ωB97M-V": 6.52, "PBE0-D3(BJ)": 6.73, "r²SCAN-D4": 7.05, "B2GP-PLYP-D3(BJ)": 6.94, "CCSD(T)": 6.78}, {"member": "e⁻ + CrO(OH) → Cr(OH) + O⁻", "note": "ωB97M-V is 0.63 eV from CCSD(T) for this value, so the main value is unsure. CCSD(T) is unsure, since its triples move it by 0.81 eV for this value.", "ωB97M-V": 3.62, "PBE0-D3(BJ)": 3.68, "r²SCAN-D4": 4.13, "B2GP-PLYP-D3(BJ)": 4.04, "CCSD(T)": 4.25}, {"member": "e⁻ + MoO(OH) → Mo(OH) + O⁻", "note": "ωB97M-V is 0.35 eV from CCSD(T) for this value, so the main value is unsure.", "ωB97M-V": 5.03, "PBE0-D3(BJ)": 5.03, "r²SCAN-D4": 5.19, "B2GP-PLYP-D3(BJ)": 5.47, "CCSD(T)": 5.39}, {"member": "e⁻ + WO(OH) → W(OH) + O⁻", "note": "The methods disagree on the spin of W(OH): the sextet is lower in PBE0-D3(BJ) and r²SCAN-D4, by up to 0.45 eV. The relaxed W(OH) is taken as the quartet in every method.", "ωB97M-V": 5.96, "PBE0-D3(BJ)": 6.35, "r²SCAN-D4": 6.66, "B2GP-PLYP-D3(BJ)": 6.44, "CCSD(T)": 6.27}, {"member": "e⁻ + MnO(OH) → Mn(OH) + O⁻", "note": "In ωB97M-V, MnO(OH) is a mixture of spins (⟨S²⟩ is 6.72, against 6.00 for a pure quintet), and no energy is corrected for that.", "ωB97M-V": 2.68, "PBE0-D3(BJ)": 2.72, "r²SCAN-D4": 2.96, "B2GP-PLYP-D3(BJ)": 2.51, "CCSD(T)": 2.7}, {"member": "e⁻ + ReO(OH) → Re(OH) + O⁻", "ωB97M-V": 5.07, "PBE0-D3(BJ)": 5.28, "r²SCAN-D4": 5.65, "B2GP-PLYP-D3(BJ)": 5.5, "CCSD(T)": 5.29}, {"member": "e⁻ + FeO(OH) → Fe(OH) + O⁻", "note": "The methods disagree on the spin of Fe(OH): the quartet is lower in ωB97M-V, by up to 0.06 eV. The relaxed Fe(OH) is taken as the sextet in every method. ωB97M-V is 0.43 eV from CCSD(T) for this value, so the main value is unsure. Its own record has more doubts.", "ωB97M-V": 2.89, "PBE0-D3(BJ)": 3.01, "r²SCAN-D4": 3.5, "B2GP-PLYP-D3(BJ)": 3.08, "CCSD(T)": 3.32}, {"member": "e⁻ + RuO(OH) → Ru(OH) + O⁻", "note": "The methods disagree on the spin of RuO(OH): the quartet is lower in r²SCAN-D4, by up to 0.03 eV. The relaxed RuO(OH) is taken as the doublet in every method. ωB97M-V is 0.55 eV from CCSD(T) for this value, so the main value is unsure. Its own record has more doubts.", "ωB97M-V": 3.61, "PBE0-D3(BJ)": 3.66, "r²SCAN-D4": 3.95, "B2GP-PLYP-D3(BJ)": 4.16, "CCSD(T)": 4.15}, {"member": "e⁻ + CoO(OH) → Co(OH) + O⁻", "note": "ωB97M-V is 0.66 eV from CCSD(T) for this value, so the main value is unsure. In ωB97M-V, Co(OH) is a mixture of spins (⟨S²⟩ is 2.29, against 2.00 for a pure triplet), and no energy is corrected for that.", "ωB97M-V": 2.64, "PBE0-D3(BJ)": 3.0, "r²SCAN-D4": 3.46, "B2GP-PLYP-D3(BJ)": 3.41, "CCSD(T)": 3.3}, {"member": "e⁻ + RhO(OH) → Rh(OH) + O⁻", "note": "ωB97M-V is 0.55 eV from CCSD(T) for this value, so the main value is unsure.", "ωB97M-V": 2.39, "PBE0-D3(BJ)": 2.72, "r²SCAN-D4": 3.15, "B2GP-PLYP-D3(BJ)": 2.99, "CCSD(T)": 2.94}, {"member": "e⁻ + IrO(OH) → Ir(OH) + O⁻", "note": "ωB97M-V is 0.57 eV from CCSD(T) for this value, so the main value is unsure. The spin–orbit shift, which is only rough for a transition metal's ions, is 0.33 eV for this value.", "ωB97M-V": 4.09, "PBE0-D3(BJ)": 4.3, "r²SCAN-D4": 4.6, "B2GP-PLYP-D3(BJ)": 4.78, "CCSD(T)": 4.66}, {"member": "e⁻ + NiO(OH) → Ni(OH) + O⁻", "note": "In the reference determinant of CCSD(T), Ni(OH) is a mixture of spins (⟨S²⟩ is 1.36, against 0.75 for a pure doublet), which makes CCSD(T) and B2GP-PLYP-D3(BJ) less sure. In B2GP-PLYP-D3(BJ), Ni(OH) slid away from the electronic state that it started in.", "ωB97M-V": 2.22, "PBE0-D3(BJ)": 2.48, "r²SCAN-D4": 2.92, "B2GP-PLYP-D3(BJ)": 2.53, "CCSD(T)": 2.53}, {"member": "e⁻ + PdO(OH) → Pd(OH) + O⁻", "note": "ωB97M-V is 0.41 eV from CCSD(T) for this value, so the main value is unsure.", "ωB97M-V": 1.03, "PBE0-D3(BJ)": 1.47, "r²SCAN-D4": 2.0, "B2GP-PLYP-D3(BJ)": 1.16, "CCSD(T)": 1.44}, {"member": "e⁻ + PtO(OH) → Pt(OH) + O⁻", "note": "ωB97M-V is 0.40 eV from CCSD(T) for this value, so the main value is unsure. In the reference determinant of CCSD(T), PtO(OH) is a mixture of spins (⟨S²⟩ is 0.99, against 0.75 for a pure doublet), which makes CCSD(T) and B2GP-PLYP-D3(BJ) less sure.", "ωB97M-V": 2.64, "PBE0-D3(BJ)": 2.94, "r²SCAN-D4": 3.35, "B2GP-PLYP-D3(BJ)": 2.89, "CCSD(T)": 3.04}, {"member": "e⁻ + BO(OH) → B(OH) + O⁻", "ωB97M-V": 6.16, "PBE0-D3(BJ)": 6.34, "r²SCAN-D4": 6.37, "B2GP-PLYP-D3(BJ)": 6.35, "CCSD(T)": 6.18}, {"member": "e⁻ + AlO(OH) → Al(OH) + O⁻", "ωB97M-V": 2.73, "PBE0-D3(BJ)": 2.8, "r²SCAN-D4": 3.04, "B2GP-PLYP-D3(BJ)": 3.02, "CCSD(T)": 2.96}, {"member": "e⁻ + GaO(OH) → Ga(OH) + O⁻", "ωB97M-V": 1.56, "PBE0-D3(BJ)": 1.72, "r²SCAN-D4": 1.89, "B2GP-PLYP-D3(BJ)": 1.9, "CCSD(T)": 1.89}, {"member": "e⁻ + InO(OH) → In(OH) + O⁻", "ωB97M-V": 0.76, "PBE0-D3(BJ)": 0.88, "r²SCAN-D4": 1.05, "B2GP-PLYP-D3(BJ)": 0.97, "CCSD(T)": 0.99}, {"member": "e⁻ + SiO(OH) → Si(OH) + O⁻", "ωB97M-V": 4.16, "PBE0-D3(BJ)": 4.22, "r²SCAN-D4": 4.42, "B2GP-PLYP-D3(BJ)": 4.31, "CCSD(T)": 4.26}, {"member": "e⁻ + GeO(OH) → Ge(OH) + O⁻", "ωB97M-V": 2.56, "PBE0-D3(BJ)": 2.7, "r²SCAN-D4": 2.85, "B2GP-PLYP-D3(BJ)": 2.56, "CCSD(T)": 2.73}, {"member": "e⁻ + SnO(OH) → Sn(OH) + O⁻", "ωB97M-V": 2.07, "PBE0-D3(BJ)": 2.14, "r²SCAN-D4": 2.23, "B2GP-PLYP-D3(BJ)": 2.08, "CCSD(T)": 2.11}, {"member": "e⁻ + PO(OH) → P(OH) + O⁻", "ωB97M-V": 5.74, "PBE0-D3(BJ)": 5.47, "r²SCAN-D4": 5.48, "B2GP-PLYP-D3(BJ)": 5.63, "CCSD(T)": 5.69}, {"member": "e⁻ + AsO(OH) → As(OH) + O⁻", "ωB97M-V": 4.09, "PBE0-D3(BJ)": 4.03, "r²SCAN-D4": 4.12, "B2GP-PLYP-D3(BJ)": 4.23, "CCSD(T)": 4.26}, {"member": "e⁻ + SbO(OH) → Sb(OH) + O⁻", "ωB97M-V": 3.24, "PBE0-D3(BJ)": 3.24, "r²SCAN-D4": 3.36, "B2GP-PLYP-D3(BJ)": 3.47, "CCSD(T)": 3.48}, {"member": "e⁻ + SO(OH) → S(OH) + O⁻", "ωB97M-V": 3.48, "PBE0-D3(BJ)": 3.59, "r²SCAN-D4": 3.66, "B2GP-PLYP-D3(BJ)": 3.49, "CCSD(T)": 3.48}, {"member": "e⁻ + SeO(OH) → Se(OH) + O⁻", "ωB97M-V": 2.57, "PBE0-D3(BJ)": 2.74, "r²SCAN-D4": 2.85, "B2GP-PLYP-D3(BJ)": 2.69, "CCSD(T)": 2.71}, {"member": "e⁻ + TeO(OH) → Te(OH) + O⁻", "ωB97M-V": 2.22, "PBE0-D3(BJ)": 2.4, "r²SCAN-D4": 2.54, "B2GP-PLYP-D3(BJ)": 2.42, "CCSD(T)": 2.46}], "agreement": {"margin": 0.05, "all methods": {"on_each_member's_sign": {"agree": 35, "disagree": 0}, "on_each_pair's_order": {"agree": 541, "disagree": 30, "too_close_to_tell": 24}}, "PBE0-D3(BJ) against ωB97M-V": {"on_each_member's_sign": {"agree": 35, "disagree": 0}, "on_each_pair's_order": {"agree": 564, "disagree": 5, "too_close_to_tell": 26}, "mean_difference": 0.139, "mean_absolute_difference_as_percent_of_the_mean_size": 4.4, "mean_absolute_difference_in_changes_between_members_as_percent_of_their_mean_size": 9.3}, "r²SCAN-D4 against ωB97M-V": {"on_each_member's_sign": {"agree": 35, "disagree": 0}, "on_each_pair's_order": {"agree": 554, "disagree": 21, "too_close_to_tell": 20}, "mean_difference": 0.378, "mean_absolute_difference_as_percent_of_the_mean_size": 10.2, "mean_absolute_difference_in_changes_between_members_as_percent_of_their_mean_size": 15.8}, "B2GP-PLYP-D3(BJ) against ωB97M-V": {"on_each_member's_sign": {"agree": 35, "disagree": 0}, "on_each_pair's_order": {"agree": 560, "disagree": 13, "too_close_to_tell": 22}, "mean_difference": 0.282, "mean_absolute_difference_as_percent_of_the_mean_size": 7.7, "mean_absolute_difference_in_changes_between_members_as_percent_of_their_mean_size": 13.0}, "CCSD(T) against ωB97M-V": {"on_each_member's_sign": {"agree": 35, "disagree": 0}, "on_each_pair's_order": {"agree": 556, "disagree": 12, "too_close_to_tell": 27}, "mean_difference": 0.267, "mean_absolute_difference_as_percent_of_the_mean_size": 7.0, "mean_absolute_difference_in_changes_between_members_as_percent_of_their_mean_size": 11.6}}}, {"quantity": "the threshold at 0 K of dissociative ionisation, in eV", "methods_and_checks": ["A threshold is the least energy that an electron has to bring for the parts at rest, with no barrier or resonance calculated, and a negative one means that the step gives out energy. Single points in PySCF, in a triple-zeta basis with diffuse functions (quadruple zeta for CCSD(T)), on ωB97X-D3(BJ) structures, with a shared spin–orbit shift and, unless the value is vertical, zero-point energy. A member may never have been made. Each ion has the lowest form that any start reached. Other isomers weren't searched for, and may lie lower. The check that follows covers only the members that are marked as within it. On 16 measured thresholds of dissociative ionisation (of halomethanes, three hydrides and three carbonyls), ωB97M-V is off by a mean of 0.25 eV (2.1%), which passes the limit of 3% that was set beforehand, as do its trends."], "members": [{"member": "e⁻ + ScO(OH) → Sc(OH)⁺ + O + 2 e⁻", "note": "ωB97M-V is 0.40 eV from CCSD(T) for this value, so the main value is unsure. CCSD(T) is unsure, since its triples move it by 0.62 eV for this value.", "ωB97M-V": 12.7, "PBE0-D3(BJ)": 12.71, "r²SCAN-D4": 13.08, "B2GP-PLYP-D3(BJ)": 13.0, "CCSD(T)": 13.11}, {"member": "e⁻ + YO(OH) → Y(OH)⁺ + O + 2 e⁻", "ωB97M-V": 12.19, "PBE0-D3(BJ)": 12.14, "r²SCAN-D4": 12.44, "B2GP-PLYP-D3(BJ)": 12.19, "CCSD(T)": 12.21}, {"member": "e⁻ + LaO(OH) → La(OH)⁺ + O + 2 e⁻", "ωB97M-V": 12.46, "PBE0-D3(BJ)": 12.39, "r²SCAN-D4": 12.61, "B2GP-PLYP-D3(BJ)": 12.56, "CCSD(T)": 12.67}, {"member": "e⁻ + TiO(OH) → Ti(OH)⁺ + O + 2 e⁻", "note": "ωB97M-V is 0.45 eV from CCSD(T) for this value, so the main value is unsure. CCSD(T) is unsure, since its triples move it by 0.75 eV for this value. Its own record has more doubts.", "ωB97M-V": 13.17, "PBE0-D3(BJ)": 13.11, "r²SCAN-D4": 13.48, "B2GP-PLYP-D3(BJ)": 13.49, "CCSD(T)": 13.62}, {"member": "e⁻ + ZrO(OH) → Zr(OH)⁺ + O + 2 e⁻", "ωB97M-V": 13.73, "PBE0-D3(BJ)": 13.72, "r²SCAN-D4": 13.94, "B2GP-PLYP-D3(BJ)": 13.97, "CCSD(T)": 14.0}, {"member": "e⁻ + HfO(OH) → Hf(OH)⁺ + O + 2 e⁻", "note": "In ωB97M-V, Hf(OH)⁺ is a mixture of spins (⟨S²⟩ is 0.22, against 0.00 for a pure singlet), and no energy is corrected for that.", "ωB97M-V": 13.58, "PBE0-D3(BJ)": 13.82, "r²SCAN-D4": 14.13, "B2GP-PLYP-D3(BJ)": 13.93, "CCSD(T)": 13.79}, {"member": "e⁻ + VO(OH) → V(OH)⁺ + O + 2 e⁻", "note": "ωB97M-V is 0.43 eV from CCSD(T) for this value, so the main value is unsure. CCSD(T) is unsure, since its triples move it by 0.82 eV for this value.", "ωB97M-V": 13.05, "PBE0-D3(BJ)": 13.02, "r²SCAN-D4": 13.37, "B2GP-PLYP-D3(BJ)": 13.38, "CCSD(T)": 13.47}, {"member": "e⁻ + NbO(OH) → Nb(OH)⁺ + O + 2 e⁻", "ωB97M-V": 13.85, "PBE0-D3(BJ)": 13.85, "r²SCAN-D4": 14.17, "B2GP-PLYP-D3(BJ)": 14.14, "CCSD(T)": 14.11}, {"member": "e⁻ + TaO(OH) → Ta(OH)⁺ + O + 2 e⁻", "note": "CCSD(T) is unsure, since its triples move it by 0.66 eV for this value. In ωB97M-V, TaO(OH) is a mixture of spins (⟨S²⟩ is 0.28, against 0.00 for a pure singlet), and no energy is corrected for that. Its own record has more doubts.", "ωB97M-V": 14.94, "PBE0-D3(BJ)": 14.76, "r²SCAN-D4": 15.08, "B2GP-PLYP-D3(BJ)": 15.1, "CCSD(T)": 15.13}, {"member": "e⁻ + CrO(OH) → Cr(OH)⁺ + O + 2 e⁻", "note": "ωB97M-V is 0.61 eV from CCSD(T) for this value, so the main value is unsure. CCSD(T) is unsure, since its triples move it by 1.01 eV for this value.", "ωB97M-V": 12.58, "PBE0-D3(BJ)": 12.7, "r²SCAN-D4": 13.46, "B2GP-PLYP-D3(BJ)": 12.89, "CCSD(T)": 13.19}, {"member": "e⁻ + MoO(OH) → Mo(OH)⁺ + O + 2 e⁻", "note": "ωB97M-V is 0.46 eV from CCSD(T) for this value, so the main value is unsure. CCSD(T) is unsure, since its triples move it by 0.73 eV for this value.", "ωB97M-V": 13.9, "PBE0-D3(BJ)": 13.97, "r²SCAN-D4": 14.44, "B2GP-PLYP-D3(BJ)": 14.3, "CCSD(T)": 14.36}, {"member": "e⁻ + WO(OH) → W(OH)⁺ + O + 2 e⁻", "ωB97M-V": 14.93, "PBE0-D3(BJ)": 14.87, "r²SCAN-D4": 15.18, "B2GP-PLYP-D3(BJ)": 15.17, "CCSD(T)": 15.09}, {"member": "e⁻ + MnO(OH) → Mn(OH)⁺ + O + 2 e⁻", "note": "In ωB97M-V, MnO(OH) is a mixture of spins (⟨S²⟩ is 6.72, against 6.00 for a pure quintet), and no energy is corrected for that.", "ωB97M-V": 11.51, "PBE0-D3(BJ)": 11.56, "r²SCAN-D4": 12.01, "B2GP-PLYP-D3(BJ)": 11.33, "CCSD(T)": 11.62}, {"member": "e⁻ + ReO(OH) → Re(OH)⁺ + O + 2 e⁻", "note": "CCSD(T) is unsure, since its triples move it by 0.79 eV for this value.", "ωB97M-V": 14.48, "PBE0-D3(BJ)": 14.22, "r²SCAN-D4": 14.64, "B2GP-PLYP-D3(BJ)": 14.67, "CCSD(T)": 14.46}, {"member": "e⁻ + FeO(OH) → Fe(OH)⁺ + O + 2 e⁻", "note": "ωB97M-V is 0.56 eV from CCSD(T) for this value, so the main value is unsure. CCSD(T) is unsure, since its triples move it by 0.63 eV for this value. Its own record has more doubts.", "ωB97M-V": 11.79, "PBE0-D3(BJ)": 11.98, "r²SCAN-D4": 12.63, "B2GP-PLYP-D3(BJ)": 12.05, "CCSD(T)": 12.35}, {"member": "e⁻ + RuO(OH) → Ru(OH)⁺ + O + 2 e⁻", "note": "The methods disagree on the spin of RuO(OH): the quartet is lower in r²SCAN-D4, by up to 0.03 eV. The relaxed RuO(OH) is taken as the doublet in every method. ωB97M-V is 0.38 eV from CCSD(T) for this value, so the main value is unsure. Its own record has more doubts.", "ωB97M-V": 12.76, "PBE0-D3(BJ)": 12.64, "r²SCAN-D4": 13.06, "B2GP-PLYP-D3(BJ)": 13.16, "CCSD(T)": 13.14}, {"member": "e⁻ + CoO(OH) → Co(OH)⁺ + O + 2 e⁻", "note": "ωB97M-V is 0.48 eV from CCSD(T) for this value, so the main value is unsure. CCSD(T) is unsure, since its triples move it by 0.68 eV for this value.", "ωB97M-V": 12.15, "PBE0-D3(BJ)": 12.31, "r²SCAN-D4": 13.01, "B2GP-PLYP-D3(BJ)": 12.6, "CCSD(T)": 12.64}, {"member": "e⁻ + RhO(OH) → Rh(OH)⁺ + O + 2 e⁻", "note": "ωB97M-V is 0.43 eV from CCSD(T) for this value, so the main value is unsure. CCSD(T) is unsure, since its triples move it by 0.83 eV for this value. Its own record has more doubts.", "ωB97M-V": 12.28, "PBE0-D3(BJ)": 12.36, "r²SCAN-D4": 12.86, "B2GP-PLYP-D3(BJ)": 12.75, "CCSD(T)": 12.71}, {"member": "e⁻ + IrO(OH) → Ir(OH)⁺ + O + 2 e⁻", "note": "ωB97M-V is 0.56 eV from CCSD(T) for this value, so the main value is unsure. CCSD(T) is unsure, since its triples move it by 0.90 eV for this value.", "ωB97M-V": 14.26, "PBE0-D3(BJ)": 14.3, "r²SCAN-D4": 14.82, "B2GP-PLYP-D3(BJ)": 14.88, "CCSD(T)": 14.82}, {"member": "e⁻ + NiO(OH) → Ni(OH)⁺ + O + 2 e⁻", "ωB97M-V": 12.04, "PBE0-D3(BJ)": 12.15, "r²SCAN-D4": 12.71, "B2GP-PLYP-D3(BJ)": 11.97, "CCSD(T)": 12.28}, {"member": "e⁻ + PdO(OH) → Pd(OH)⁺ + O + 2 e⁻", "note": "ωB97M-V is 0.40 eV from CCSD(T) for this value, so the main value is unsure.", "ωB97M-V": 11.45, "PBE0-D3(BJ)": 11.68, "r²SCAN-D4": 12.24, "B2GP-PLYP-D3(BJ)": 11.71, "CCSD(T)": 11.85}, {"member": "e⁻ + PtO(OH) → Pt(OH)⁺ + O + 2 e⁻", "note": "ωB97M-V is 0.58 eV from CCSD(T) for this value, so the main value is unsure. CCSD(T) is unsure, since its triples move it by 0.70 eV for this value. Its own record has more doubts.", "ωB97M-V": 13.18, "PBE0-D3(BJ)": 13.45, "r²SCAN-D4": 14.15, "B2GP-PLYP-D3(BJ)": 13.53, "CCSD(T)": 13.76}, {"member": "e⁻ + BO(OH) → B(OH)⁺ + O + 2 e⁻", "ωB97M-V": 17.36, "PBE0-D3(BJ)": 17.2, "r²SCAN-D4": 17.21, "B2GP-PLYP-D3(BJ)": 17.25, "CCSD(T)": 17.33}, {"member": "e⁻ + AlO(OH) → Al(OH)⁺ + O + 2 e⁻", "ωB97M-V": 13.26, "PBE0-D3(BJ)": 13.05, "r²SCAN-D4": 13.25, "B2GP-PLYP-D3(BJ)": 13.25, "CCSD(T)": 13.32}, {"member": "e⁻ + GaO(OH) → Ga(OH)⁺ + O + 2 e⁻", "ωB97M-V": 12.66, "PBE0-D3(BJ)": 12.59, "r²SCAN-D4": 12.88, "B2GP-PLYP-D3(BJ)": 12.85, "CCSD(T)": 12.95}, {"member": "e⁻ + InO(OH) → In(OH)⁺ + O + 2 e⁻", "ωB97M-V": 11.33, "PBE0-D3(BJ)": 11.21, "r²SCAN-D4": 11.49, "B2GP-PLYP-D3(BJ)": 11.49, "CCSD(T)": 11.56}, {"member": "e⁻ + SiO(OH) → Si(OH)⁺ + O + 2 e⁻", "ωB97M-V": 12.06, "PBE0-D3(BJ)": 12.36, "r²SCAN-D4": 12.72, "B2GP-PLYP-D3(BJ)": 12.28, "CCSD(T)": 12.28}, {"member": "e⁻ + GeO(OH) → Ge(OH)⁺ + O + 2 e⁻", "ωB97M-V": 10.8, "PBE0-D3(BJ)": 10.98, "r²SCAN-D4": 11.31, "B2GP-PLYP-D3(BJ)": 10.75, "CCSD(T)": 10.99}, {"member": "e⁻ + SnO(OH) → Sn(OH)⁺ + O + 2 e⁻", "ωB97M-V": 10.22, "PBE0-D3(BJ)": 10.25, "r²SCAN-D4": 10.51, "B2GP-PLYP-D3(BJ)": 10.11, "CCSD(T)": 10.21}, {"member": "e⁻ + PO(OH) → P(OH)⁺ + O + 2 e⁻", "ωB97M-V": 15.49, "PBE0-D3(BJ)": 15.37, "r²SCAN-D4": 15.56, "B2GP-PLYP-D3(BJ)": 15.4, "CCSD(T)": 15.52}, {"member": "e⁻ + AsO(OH) → As(OH)⁺ + O + 2 e⁻", "ωB97M-V": 13.89, "PBE0-D3(BJ)": 13.87, "r²SCAN-D4": 14.14, "B2GP-PLYP-D3(BJ)": 13.97, "CCSD(T)": 14.07}, {"member": "e⁻ + SbO(OH) → Sb(OH)⁺ + O + 2 e⁻", "ωB97M-V": 12.64, "PBE0-D3(BJ)": 12.63, "r²SCAN-D4": 12.92, "B2GP-PLYP-D3(BJ)": 12.77, "CCSD(T)": 12.84}, {"member": "e⁻ + SO(OH) → S(OH)⁺ + O + 2 e⁻", "ωB97M-V": 14.38, "PBE0-D3(BJ)": 14.33, "r²SCAN-D4": 14.46, "B2GP-PLYP-D3(BJ)": 14.22, "CCSD(T)": 14.32}, {"member": "e⁻ + SeO(OH) → Se(OH)⁺ + O + 2 e⁻", "ωB97M-V": 13.17, "PBE0-D3(BJ)": 13.2, "r²SCAN-D4": 13.42, "B2GP-PLYP-D3(BJ)": 13.15, "CCSD(T)": 13.25}, {"member": "e⁻ + TeO(OH) → Te(OH)⁺ + O + 2 e⁻", "ωB97M-V": 12.31, "PBE0-D3(BJ)": 12.34, "r²SCAN-D4": 12.58, "B2GP-PLYP-D3(BJ)": 12.33, "CCSD(T)": 12.43}], "agreement": {"margin": 0.05, "all methods": {"on_each_member's_sign": {"agree": 35, "disagree": 0}, "on_each_pair's_order": {"agree": 529, "disagree": 36, "too_close_to_tell": 30}}, "PBE0-D3(BJ) against ωB97M-V": {"on_each_member's_sign": {"agree": 35, "disagree": 0}, "on_each_pair's_order": {"agree": 555, "disagree": 12, "too_close_to_tell": 28}, "mean_difference": 0.0154, "mean_absolute_difference_as_percent_of_the_mean_size": 0.8, "mean_absolute_difference_in_changes_between_members_as_percent_of_their_mean_size": 10.0}, "r²SCAN-D4 against ωB97M-V": {"on_each_member's_sign": {"agree": 35, "disagree": 0}, "on_each_pair's_order": {"agree": 540, "disagree": 28, "too_close_to_tell": 27}, "mean_difference": 0.383, "mean_absolute_difference_as_percent_of_the_mean_size": 3.0, "mean_absolute_difference_in_changes_between_members_as_percent_of_their_mean_size": 19.6}, "B2GP-PLYP-D3(BJ) against ωB97M-V": {"on_each_member's_sign": {"agree": 35, "disagree": 0}, "on_each_pair's_order": {"agree": 561, "disagree": 14, "too_close_to_tell": 20}, "mean_difference": 0.173, "mean_absolute_difference_as_percent_of_the_mean_size": 1.7, "mean_absolute_difference_in_changes_between_members_as_percent_of_their_mean_size": 14.7}, "CCSD(T) against ωB97M-V": {"on_each_member's_sign": {"agree": 35, "disagree": 0}, "on_each_pair's_order": {"agree": 561, "disagree": 16, "too_close_to_tell": 18}, "mean_difference": 0.254, "mean_absolute_difference_as_percent_of_the_mean_size": 2.0, "mean_absolute_difference_in_changes_between_members_as_percent_of_their_mean_size": 14.1}}}, {"quantity": "the threshold at 0 K of dissociative attachment, with the electron on what remains, in eV", "methods_and_checks": ["A threshold is the least energy that an electron has to bring for the parts at rest, with no barrier or resonance calculated, and a negative one means that the step gives out energy. Single points in PySCF, in a triple-zeta basis with diffuse functions (quadruple zeta for CCSD(T)), on ωB97X-D3(BJ) structures, with a shared spin–orbit shift and, unless the value is vertical, zero-point energy. A member may never have been made. Each ion has the lowest form that any start reached. Other isomers weren't searched for, and may lie lower. Thresholds of attachment aren't checked against measurements."], "members": [{"member": "e⁻ + ScO(OH) → Sc(OH)⁻ + O", "ωB97M-V": 6.06, "PBE0-D3(BJ)": 6.03, "r²SCAN-D4": 6.43, "B2GP-PLYP-D3(BJ)": 6.29, "CCSD(T)": 6.16}, {"member": "e⁻ + LaO(OH) → La(OH)⁻ + O", "note": "In the reference determinant of B2GP-PLYP-D3(BJ), La(OH)⁻ is a mixture of spins (⟨S²⟩ is 0.93, against 0.75 for a pure doublet), which makes B2GP-PLYP-D3(BJ) less sure.", "ωB97M-V": 6.78, "PBE0-D3(BJ)": 6.58, "r²SCAN-D4": 6.79, "B2GP-PLYP-D3(BJ)": 6.76, "CCSD(T)": 6.67}, {"member": "e⁻ + TiO(OH) → Ti(OH)⁻ + O", "note": "CCSD(T) is unsure, since its triples move it by 0.62 eV for this value.", "ωB97M-V": 6.02, "PBE0-D3(BJ)": 6.03, "r²SCAN-D4": 6.47, "B2GP-PLYP-D3(BJ)": 6.32, "CCSD(T)": 6.23}, {"member": "e⁻ + ZrO(OH) → Zr(OH)⁻ + O", "note": "In the reference determinant of B2GP-PLYP-D3(BJ), Zr(OH)⁻ is a mixture of spins (⟨S²⟩ is 2.21, against 2.00 for a pure triplet), which makes B2GP-PLYP-D3(BJ) less sure.", "ωB97M-V": 7.08, "PBE0-D3(BJ)": 7.1, "r²SCAN-D4": 7.33, "B2GP-PLYP-D3(BJ)": 7.47, "CCSD(T)": 7.22}, {"member": "e⁻ + HfO(OH) → Hf(OH)⁻ + O", "note": "In ωB97M-V, Hf(OH)⁻ slid away from the electronic state that it started in.", "ωB97M-V": 7.32, "PBE0-D3(BJ)": 7.31, "r²SCAN-D4": 7.56, "B2GP-PLYP-D3(BJ)": 7.61, "CCSD(T)": 7.34}, {"member": "e⁻ + VO(OH) → V(OH)⁻ + O", "note": "CCSD(T) is unsure, since its triples move it by 0.73 eV for this value.", "ωB97M-V": 5.56, "PBE0-D3(BJ)": 5.57, "r²SCAN-D4": 5.91, "B2GP-PLYP-D3(BJ)": 5.94, "CCSD(T)": 5.83}, {"member": "e⁻ + NbO(OH) → Nb(OH)⁻ + O", "ωB97M-V": 6.64, "PBE0-D3(BJ)": 6.7, "r²SCAN-D4": 7.0, "B2GP-PLYP-D3(BJ)": 7.03, "CCSD(T)": 6.76}, {"member": "e⁻ + TaO(OH) → Ta(OH)⁻ + O", "note": "In ωB97M-V, TaO(OH) is a mixture of spins (⟨S²⟩ is 0.28, against 0.00 for a pure singlet), and no energy is corrected for that.", "ωB97M-V": 7.56, "PBE0-D3(BJ)": 7.51, "r²SCAN-D4": 7.84, "B2GP-PLYP-D3(BJ)": 7.88, "CCSD(T)": 7.69}, {"member": "e⁻ + CrO(OH) → Cr(OH)⁻ + O", "note": "ωB97M-V is 0.50 eV from CCSD(T) for this value, so the main value is unsure. CCSD(T) is unsure, since its triples move it by 0.86 eV for this value.", "ωB97M-V": 4.34, "PBE0-D3(BJ)": 4.47, "r²SCAN-D4": 5.09, "B2GP-PLYP-D3(BJ)": 4.72, "CCSD(T)": 4.84}, {"member": "e⁻ + MoO(OH) → Mo(OH)⁻ + O", "ωB97M-V": 5.77, "PBE0-D3(BJ)": 5.89, "r²SCAN-D4": 6.19, "B2GP-PLYP-D3(BJ)": 6.2, "CCSD(T)": 5.98}, {"member": "e⁻ + WO(OH) → W(OH)⁻ + O", "ωB97M-V": 6.6, "PBE0-D3(BJ)": 6.79, "r²SCAN-D4": 7.13, "B2GP-PLYP-D3(BJ)": 7.03, "CCSD(T)": 6.74}, {"member": "e⁻ + MnO(OH) → Mn(OH)⁻ + O", "note": "In ωB97M-V, MnO(OH) is a mixture of spins (⟨S²⟩ is 6.72, against 6.00 for a pure quintet), and no energy is corrected for that.", "ωB97M-V": 3.04, "PBE0-D3(BJ)": 3.26, "r²SCAN-D4": 3.71, "B2GP-PLYP-D3(BJ)": 2.94, "CCSD(T)": 3.09}, {"member": "e⁻ + ReO(OH) → Re(OH)⁻ + O", "note": "CCSD(T) is unsure, since its triples move it by 0.62 eV for this value.", "ωB97M-V": 5.84, "PBE0-D3(BJ)": 5.93, "r²SCAN-D4": 6.4, "B2GP-PLYP-D3(BJ)": 6.2, "CCSD(T)": 5.81}, {"member": "e⁻ + FeO(OH) → Fe(OH)⁻ + O", "note": "ωB97M-V is 0.44 eV from CCSD(T) for this value, so the main value is unsure. The quartet of FeO(OH) lies too close to its sextet to be sure of its spin.", "ωB97M-V": 3.05, "PBE0-D3(BJ)": 3.29, "r²SCAN-D4": 3.8, "B2GP-PLYP-D3(BJ)": 3.36, "CCSD(T)": 3.5}, {"member": "e⁻ + RuO(OH) → Ru(OH)⁻ + O", "note": "The methods disagree on the spin of RuO(OH): the quartet is lower in r²SCAN-D4, by up to 0.03 eV. The relaxed RuO(OH) is taken as the doublet in every method. CCSD(T) is unsure, since its triples move it by 0.86 eV for this value. Its own record has more doubts.", "ωB97M-V": 4.24, "PBE0-D3(BJ)": 4.13, "r²SCAN-D4": 4.39, "B2GP-PLYP-D3(BJ)": 4.55, "CCSD(T)": 4.31}, {"member": "e⁻ + CoO(OH) → Co(OH)⁻ + O", "note": "ωB97M-V is 0.40 eV from CCSD(T) for this value, so the main value is unsure.", "ωB97M-V": 3.03, "PBE0-D3(BJ)": 3.21, "r²SCAN-D4": 3.75, "B2GP-PLYP-D3(BJ)": 3.52, "CCSD(T)": 3.43}, {"member": "e⁻ + RhO(OH) → Rh(OH)⁻ + O", "note": "The methods disagree on the spin of Rh(OH)⁻: the quartet is lower in B2GP-PLYP-D3(BJ), by up to 0.02 eV. The relaxed Rh(OH)⁻ is taken as the doublet in every method. CCSD(T) is unsure, since its triples move it by 0.64 eV for this value. Its own record has more doubts.", "ωB97M-V": 2.93, "PBE0-D3(BJ)": 3.09, "r²SCAN-D4": 3.51, "B2GP-PLYP-D3(BJ)": 3.41, "CCSD(T)": 3.22}, {"member": "e⁻ + IrO(OH) → Ir(OH)⁻ + O", "note": "CCSD(T) is unsure, since its triples move it by 0.76 eV for this value. The doublet of Ir(OH)⁻ lies too close to its quartet to be sure of its spin.", "ωB97M-V": 4.4, "PBE0-D3(BJ)": 4.43, "r²SCAN-D4": 4.78, "B2GP-PLYP-D3(BJ)": 4.91, "CCSD(T)": 4.68}, {"member": "e⁻ + NiO(OH) → Ni(OH)⁻ + O", "note": "The methods disagree on the spin of Ni(OH)⁻: the singlet is lower in B2GP-PLYP-D3(BJ), by up to 0.42 eV. The relaxed Ni(OH)⁻ is taken as the triplet in every method.", "ωB97M-V": 2.71, "PBE0-D3(BJ)": 2.76, "r²SCAN-D4": 3.23, "B2GP-PLYP-D3(BJ)": 2.73, "CCSD(T)": 2.84}, {"member": "e⁻ + PdO(OH) → Pd(OH)⁻ + O", "ωB97M-V": 1.31, "PBE0-D3(BJ)": 1.6, "r²SCAN-D4": 2.07, "B2GP-PLYP-D3(BJ)": 1.0, "CCSD(T)": 1.33}, {"member": "e⁻ + PtO(OH) → Pt(OH)⁻ + O", "note": "In the reference determinant of CCSD(T), PtO(OH) is a mixture of spins (⟨S²⟩ is 0.99, against 0.75 for a pure doublet), which makes CCSD(T) and B2GP-PLYP-D3(BJ) less sure.", "ωB97M-V": 2.41, "PBE0-D3(BJ)": 2.56, "r²SCAN-D4": 3.09, "B2GP-PLYP-D3(BJ)": 2.35, "CCSD(T)": 2.48}, {"member": "e⁻ + InO(OH) → In(OH)⁻ + O", "ωB97M-V": 2.2, "PBE0-D3(BJ)": 2.09, "r²SCAN-D4": 2.33, "B2GP-PLYP-D3(BJ)": 2.31, "CCSD(T)": 2.32}, {"member": "e⁻ + SiO(OH) → Si(OH)⁻ + O", "ωB97M-V": 5.32, "PBE0-D3(BJ)": 5.07, "r²SCAN-D4": 5.33, "B2GP-PLYP-D3(BJ)": 5.35, "CCSD(T)": 5.24}, {"member": "e⁻ + GeO(OH) → Ge(OH)⁻ + O", "ωB97M-V": 3.5, "PBE0-D3(BJ)": 3.4, "r²SCAN-D4": 3.6, "B2GP-PLYP-D3(BJ)": 3.39, "CCSD(T)": 3.51}, {"member": "e⁻ + SnO(OH) → Sn(OH)⁻ + O", "ωB97M-V": 2.75, "PBE0-D3(BJ)": 2.61, "r²SCAN-D4": 2.75, "B2GP-PLYP-D3(BJ)": 2.66, "CCSD(T)": 2.63}, {"member": "e⁻ + PO(OH) → P(OH)⁻ + O", "ωB97M-V": 6.59, "PBE0-D3(BJ)": 6.31, "r²SCAN-D4": 6.45, "B2GP-PLYP-D3(BJ)": 6.5, "CCSD(T)": 6.5}, {"member": "e⁻ + AsO(OH) → As(OH)⁻ + O", "ωB97M-V": 4.76, "PBE0-D3(BJ)": 4.64, "r²SCAN-D4": 4.85, "B2GP-PLYP-D3(BJ)": 4.88, "CCSD(T)": 4.86}, {"member": "e⁻ + SbO(OH) → Sb(OH)⁻ + O", "ωB97M-V": 3.62, "PBE0-D3(BJ)": 3.56, "r²SCAN-D4": 3.82, "B2GP-PLYP-D3(BJ)": 3.85, "CCSD(T)": 3.81}, {"member": "e⁻ + SO(OH) → S(OH)⁻ + O", "ωB97M-V": 3.37, "PBE0-D3(BJ)": 3.49, "r²SCAN-D4": 3.68, "B2GP-PLYP-D3(BJ)": 3.35, "CCSD(T)": 3.27}, {"member": "e⁻ + SeO(OH) → Se(OH)⁻ + O", "ωB97M-V": 2.32, "PBE0-D3(BJ)": 2.44, "r²SCAN-D4": 2.66, "B2GP-PLYP-D3(BJ)": 2.37, "CCSD(T)": 2.33}, {"member": "e⁻ + TeO(OH) → Te(OH)⁻ + O", "ωB97M-V": 1.92, "PBE0-D3(BJ)": 2.02, "r²SCAN-D4": 2.31, "B2GP-PLYP-D3(BJ)": 2.05, "CCSD(T)": 2.04}], "agreement": {"margin": 0.05, "all methods": {"on_each_member's_sign": {"agree": 31, "disagree": 0}, "on_each_pair's_order": {"agree": 429, "disagree": 15, "too_close_to_tell": 21}}, "PBE0-D3(BJ) against ωB97M-V": {"on_each_member's_sign": {"agree": 31, "disagree": 0}, "on_each_pair's_order": {"agree": 451, "disagree": 3, "too_close_to_tell": 11}, "mean_difference": 0.0268, "mean_absolute_difference_as_percent_of_the_mean_size": 2.7, "mean_absolute_difference_in_changes_between_members_as_percent_of_their_mean_size": 7.8}, "r²SCAN-D4 against ωB97M-V": {"on_each_member's_sign": {"agree": 31, "disagree": 0}, "on_each_pair's_order": {"agree": 439, "disagree": 11, "too_close_to_tell": 15}, "mean_difference": 0.362, "mean_absolute_difference_as_percent_of_the_mean_size": 8.3, "mean_absolute_difference_in_changes_between_members_as_percent_of_their_mean_size": 13.5}, "B2GP-PLYP-D3(BJ) against ωB97M-V": {"on_each_member's_sign": {"agree": 31, "disagree": 0}, "on_each_pair's_order": {"agree": 442, "disagree": 6, "too_close_to_tell": 17}, "mean_difference": 0.19, "mean_absolute_difference_as_percent_of_the_mean_size": 5.4, "mean_absolute_difference_in_changes_between_members_as_percent_of_their_mean_size": 11.9}, "CCSD(T) against ωB97M-V": {"on_each_member's_sign": {"agree": 31, "disagree": 0}, "on_each_pair's_order": {"agree": 445, "disagree": 7, "too_close_to_tell": 13}, "mean_difference": 0.117, "mean_absolute_difference_as_percent_of_the_mean_size": 3.4, "mean_absolute_difference_in_changes_between_members_as_percent_of_their_mean_size": 8.3}}}]}